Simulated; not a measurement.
{"material": "amorphous SiO₂/largely crystalline HfO₂ with an oxide layer of 50% Nd and 50% P", "family": "dipole layers between amorphous silica and largely crystalline hafnia", "design": {"dopant": "Nd", "codopant": "P", "share": 50}, "added_cations_1e14_per_cm2": {"Nd": 3.63, "P": 3.63}, "method": "Learned potentials made this structure. NEP89 quenched the two films, and PET-MAD relaxed them, and then, with every mass set to 25 u, melted the middle of the stack at 5000 K, held it at 3200 K for 4.5 ps, cooled it to 1400 K in 9 ps and then to 100 K, and relaxed it. r²SCAN in our DFT code at 500 eV (PAW, Γ point, dipole correction) then relaxed it for up to 12 steps, towards 0.12 eV/Å. Atoms tagged 0 stayed where the potentials put them, and those tagged 2 moved as one body. The undoped stacks' and crystalline oxides' values were calculated beforehand in our DFT code, with the same PAW files. A threshold shift is the vacuum step of a blank, which is the same stack with a layer of HfO₂, less this stack's. The learned potential is poor for open 4f shells, so it melted La in place of Nd, and only the DFT relaxation tells the two apart. There Nd is trivalent, with its 4f electrons held in the core, so their levels are left out of the gap. In trials with P alone, no chain of bonds joined the silica to the hafnia in 3 of 16 cells. The shift of such a cell is that of two separate faces with the oxide between them, and not of a bonded gate stack.", "check_against_measurements": "This method missed its check: for six elements, differences between mean shifts were 0.32 V off, where 0.25 was allowed and predicting no change gives 0.44. That supports a large change's direction, and not its size. The other quantities are unchecked. No measured shift was compared for Nd. No measured shift was compared for P.", "limits": "There is no silicon channel, gate metal or fixed charge, and the layer was put at the interface by hand. The potentials have no explicit long-range electrostatics. PET-MAD's energies favour large dipoles more than r²SCAN's do, so it probably exaggerates differences between layers. The slab's free faces can set its gap. The melt's height is fixed by an assumed volume for each oxide, which the added thickness mostly repeats.", "note": "This is one small glass. Its step scatters from glass to glass by 0.6 to 1.2 V, depending on the layer, so only the mean of many is a prediction. A state's shares are as our DFT code divides it among the atoms, and another division would give other shares.", "caution": "Some of these results are doubtful; see the notes after them.", "zero_of_the_shifts": "The blank only adds HfO₂ to HfO₂, which should shift nothing, yet its vacuum step lies 0.26 ± 0.05 V from that of the stack with no layer, for an unknown cause. So the zero of these shifts is unsure by about that much, and those from the blank were mostly more negative than the measured ones.", "threshold_shift_of_all_cells_V": {"mean": -0.519, "standard_error": 0.081, "cells": 128, "mean_from_the_stack_with_no_layer": -0.254}, "r2SCAN": {"vacuum_step_hafnia_less_silica_eV": -1.384, "slab_gap_eV": 3.65, "highest_filled_state_shares": {"O": 0.94, "Si": 0.01, "Hf": 0.04, "P": 0.0, "Nd": 0.01}, "lowest_empty_state_shares": {"O": 0.43, "Si": 0.0, "Hf": 0.57, "P": 0.0, "Nd": 0.0}, "threshold_shift_V": -0.078, "largest_force_left_eV_per_angstrom": 0.106, "dopants": {"Nd": {"effective_coordination_number": 4.8, "oxygen_bond_angstrom": 2.361, "share_of_its_oxygens_on_Si": 0.21, "share_of_its_oxygens_on_Hf": 0.58}, "P": {"effective_coordination_number": 3.96, "oxygen_bond_angstrom": 1.538, "share_of_its_oxygens_on_Si": 0.19, "share_of_its_oxygens_on_Hf": 0.56}}, "Si_O_Si_bridges": 46, "oxygens_on_one_Si": 5, "O_O_bonds": 0}, "structure_from_the_learned_potentials": {"cell_angstrom": [10.5, 10.5, 30.0], "elements": "O Si O O O O O O O O O O O Si Si Si O O Si Si O O O O Si Si O Si Si O Si O Si O O O O Si O Si Si O O O Si O O O O O Si O O O O O O O Si O Si O Si O O Si Si Si Si O O O Hf O O Hf Hf O O O O O O O O O O O O Hf O O O Hf O Hf O O O O O O Hf O Hf O O Hf Hf Hf O O Hf O O O Hf Hf O O O O Hf O Hf Hf O Hf O Hf O Hf O O Hf Hf O O O Hf O O O Hf O P P O P O Nd O O P O O O O O O Nd O O O Nd Nd O O", "tags": "011001110001000011001101111100011001001110000010100101100001111000110011111211222221112122211112112122211122112122221122112121221122211222111212111111111111111111111111", "positions_angstrom": [[9.02, 7.674, 6.144], [8.042, 7.787, 12.132], [3.236, 8.005, 10.904], [6.569, 7.898, 8.753], [5.704, 0.952, 7.795], [3.717, 8.538, 13.524], [6.971, 6.646, 12.488], [2.658, 1.53, 9.975], [7.184, 9.766, 6.206], [5.627, 4.313, 5.577], [6.888, 3.154, 7.462], [1.805, 3.324, 11.265], [9.786, 10.264, 6.103], [10.114, 6.482, 6.482], [3.222, 9.884, 6.424], [6.782, 3.162, 5.834], [10.108, 1.371, 14.396], [1.35, 7.774, 13.275], [4.653, 4.762, 6.843], [9.652, 3.538, 6.118], [5.598, 6.011, 10.381], [0.738, 7.294, 10.686], [3.261, 10.345, 7.976], [5.727, 2.578, 9.874], [5.788, 5.639, 11.942], [1.988, 7.922, 9.843], [1.632, 9.487, 9.699], [0.42, 6.974, 12.248], [9.175, 4.836, 8.74], [6.327, 1.685, 5.343], [5.993, 0.391, 6.271], [7.198, 10.201, 10.089], [3.692, 9.146, 11.996], [0.166, 2.249, 5.976], [3.303, 5.57, 6.419], [10.122, 3.011, 12.54], [5.41, 5.811, 7.809], [2.508, 6.942, 6.836], [5.255, 9.374, 11.615], [5.639, 2.618, 11.486], [7.717, 8.835, 9.381], [2.224, 7.022, 8.428], [3.272, 8.268, 6.343], [9.987, 6.098, 8.073], [8.67, 9.215, 6.634], [1.891, 0.118, 5.802], [8.335, 7.915, 10.553], [4.352, 3.371, 7.68], [6.476, 1.285, 12.081], [10.084, 5.055, 5.671], [0.534, 0.724, 6.506], [9.908, 4.348, 10.153], [1.067, 7.062, 6.124], [3.031, 0.103, 11.91], [6.235, 4.018, 12.036], [8.748, 9.251, 8.256], [8.274, 3.358, 5.262], [9.363, 3.619, 7.701], [5.638, 2.512, 8.268], [4.11, 2.484, 12.056], [6.572, 10.235, 11.568], [4.417, 5.787, 12.693], [0.374, 4.034, 11.443], [4.597, 10.316, 5.703], [0.81, 0.624, 8.135], [6.348, 6.304, 9.009], [2.627, 1.771, 11.626], [2.547, 7.777, 14.36], [2.168, 0.381, 9.025], [7.698, 5.417, 9.004], [10.147, 6.181, 15.436], [0.571, 5.377, 12.338], [9.642, 0.397, 17.728], [3.051, 8.855, 17.896], [7.429, 8.383, 20.896], [1.859, 0.72, 24.305], [1.131, 2.209, 19.544], [9.22, 6.232, 19.84], [3.608, 7.119, 24.737], [3.608, 9.926, 24.678], [7.107, 9.928, 24.685], [7.11, 1.869, 24.736], [3.609, 4.677, 24.683], [7.958, 7.085, 17.286], [7.427, 3.983, 17.269], [1.979, 6.934, 19.996], [8.849, 4.723, 22.729], [5.013, 3.35, 18.899], [8.858, 7.445, 22.922], [8.858, 0.723, 24.308], [5.357, 9.971, 22.724], [2.7, 6.327, 15.027], [7.449, 2.738, 14.895], [5.345, 4.398, 20.581], [10.39, 8.845, 21.137], [1.859, 5.971, 24.31], [5.187, 0.319, 18.623], [6.546, 5.571, 19.376], [8.848, 9.972, 22.724], [3.55, 3.492, 21.132], [7.107, 4.679, 24.691], [5.358, 4.723, 22.728], [5.36, 0.722, 24.309], [7.033, 3.431, 21.096], [5.257, 4.744, 17.221], [0.257, 2.204, 17.803], [3.609, 1.867, 24.735], [0.11, 3.308, 23.21], [4.022, 1.953, 17.725], [2.231, 4.994, 20.693], [1.856, 4.719, 22.727], [7.589, 9.364, 12.596], [3.611, 8.557, 23.207], [1.86, 2.192, 22.918], [5.359, 7.444, 22.924], [1.856, 9.968, 22.722], [4.923, 0.317, 20.771], [7.498, 7.268, 19.181], [0.107, 9.927, 24.675], [0.11, 7.119, 24.735], [6.238, 9.944, 16.424], [2.978, 1.397, 19.434], [0.109, 8.556, 23.206], [3.153, 0.471, 16.531], [7.109, 3.312, 23.212], [0.14, 7.585, 19.633], [7.11, 7.121, 24.738], [3.61, 3.308, 23.209], [0.322, 3.473, 20.985], [8.605, 10.026, 20.622], [0.111, 1.868, 24.734], [8.858, 5.973, 24.313], [5.361, 2.195, 22.924], [4.078, 5.985, 20.614], [9.614, 7.671, 16.486], [5.36, 5.972, 24.313], [8.859, 2.196, 22.921], [0.108, 4.677, 24.681], [1.007, 10.105, 17.451], [3.83, 7.581, 19.262], [1.725, 4.138, 18.991], [1.859, 7.442, 22.92], [9.838, 0.983, 19.791], [7.108, 8.562, 23.21], [5.784, 2.259, 16.644], [2.35, 9.712, 16.85], [7.245, 2.735, 16.394], [7.592, 10.274, 18.524], [0.487, 2.394, 13.72], [5.421, 4.93, 15.349], [3.737, 4.271, 14.131], [9.258, 9.67, 16.048], [1.09, 3.454, 14.636], [6.24, 9.88, 17.912], [9.435, 8.941, 18.792], [2.081, 8.868, 15.567], [1.703, 1.662, 13.063], [4.174, 6.241, 17.861], [6.817, 0.537, 20.86], [4.111, 9.03, 20.739], [8.72, 3.961, 19.813], [0.564, 7.074, 17.708], [5.836, 8.474, 18.524], [9.457, 7.473, 12.78], [8.0, 0.42, 14.635], [1.23, 5.029, 16.546], [8.24, 1.642, 16.891], [3.485, 3.615, 16.719]]}, "structure_after_r2SCAN": {"cell_angstrom": [10.5, 10.5, 30.0], "elements": "O Si O O O O O O O O O O O Si Si Si O O Si Si O O O O Si Si O Si Si O Si O Si O O O O Si O Si Si O O O Si O O O O O Si O O O O O O O Si O Si O Si O O Si Si Si Si O O O Hf O O Hf Hf O O O O O O O O O O O O Hf O O O Hf O Hf O O O O O O Hf O Hf O O Hf Hf Hf O O Hf O O O Hf Hf O O O O Hf O Hf Hf O Hf O Hf O Hf O O Hf Hf O O O Hf O O O Hf O P P O P O Nd O O P O O O O O O Nd O O O Nd Nd O O", "tags": "011001110001000011001101111100011001001110000010100101100001111000110011111211222221112122211112112122211122112122221122112121221122211222111212111111111111111111111111", "positions_angstrom": [[9.02, 7.674, 6.144], [7.999, 7.784, 12.138], [3.211, 7.998, 10.89], [6.569, 7.898, 8.753], [5.704, 0.952, 7.795], [3.713, 8.509, 13.496], [6.905, 6.676, 12.518], [2.663, 1.522, 9.982], [7.184, 9.766, 6.206], [5.627, 4.313, 5.577], [6.888, 3.154, 7.462], [1.807, 3.32, 11.274], [9.786, 10.264, 6.103], [10.114, 6.482, 6.482], [3.222, 9.884, 6.424], [6.782, 3.162, 5.834], [10.043, 1.39, 14.36], [1.329, 7.794, 13.182], [4.653, 4.762, 6.843], [9.652, 3.538, 6.118], [5.606, 6.019, 10.38], [0.69, 7.306, 10.641], [3.261, 10.345, 7.976], [5.703, 2.566, 9.88], [5.751, 5.641, 11.941], [1.966, 7.92, 9.83], [1.625, 9.49, 9.692], [0.376, 6.973, 12.2], [9.175, 4.836, 8.74], [6.327, 1.685, 5.343], [5.993, 0.391, 6.271], [7.201, 10.212, 10.08], [3.683, 9.134, 11.974], [0.166, 2.249, 5.976], [3.303, 5.57, 6.419], [10.099, 3.018, 12.506], [5.41, 5.811, 7.809], [2.508, 6.942, 6.836], [5.244, 9.365, 11.571], [5.624, 2.628, 11.494], [7.711, 8.836, 9.379], [2.224, 7.022, 8.428], [3.272, 8.268, 6.343], [9.987, 6.098, 8.073], [8.67, 9.215, 6.634], [1.891, 0.118, 5.802], [8.301, 7.914, 10.564], [4.352, 3.371, 7.68], [6.452, 1.279, 12.085], [10.084, 5.055, 5.671], [0.534, 0.724, 6.506], [9.906, 4.341, 10.141], [1.067, 7.062, 6.124], [3.037, 0.097, 11.915], [6.228, 4.027, 12.026], [8.748, 9.251, 8.256], [8.274, 3.358, 5.262], [9.363, 3.619, 7.701], [5.638, 2.512, 8.268], [4.096, 2.492, 12.086], [6.552, 10.236, 11.544], [4.331, 5.76, 12.602], [0.372, 4.032, 11.425], [4.597, 10.316, 5.703], [0.81, 0.624, 8.135], [6.348, 6.304, 9.009], [2.618, 1.762, 11.632], [2.505, 7.757, 14.282], [2.168, 0.381, 9.025], [7.698, 5.417, 9.004], [10.059, 6.091, 15.256], [0.578, 5.383, 12.296], [9.51, 0.357, 17.538], [2.952, 8.858, 17.761], [7.271, 8.379, 20.705], [1.678, 0.71, 24.122], [0.964, 2.194, 19.349], [9.111, 6.232, 19.679], [3.427, 7.109, 24.554], [3.427, 9.916, 24.494], [6.926, 9.918, 24.502], [6.929, 1.86, 24.552], [3.428, 4.667, 24.499], [7.854, 6.994, 17.1], [7.336, 3.942, 17.152], [1.845, 6.933, 19.799], [8.668, 4.714, 22.546], [4.857, 3.36, 18.72], [8.676, 7.435, 22.738], [8.677, 0.713, 24.124], [5.176, 9.962, 22.54], [2.624, 6.292, 14.938], [7.34, 2.738, 14.742], [5.182, 4.4, 20.395], [10.224, 8.824, 20.957], [1.678, 5.961, 24.126], [5.061, 0.327, 18.443], [6.425, 5.569, 19.221], [8.666, 9.962, 22.54], [3.377, 3.491, 20.948], [6.925, 4.669, 24.508], [5.176, 4.713, 22.545], [5.179, 0.712, 24.126], [6.844, 3.415, 20.933], [5.184, 4.753, 17.059], [0.132, 2.164, 17.612], [3.427, 1.857, 24.552], [-0.072, 3.298, 23.026], [3.887, 1.966, 17.54], [2.063, 4.991, 20.511], [1.675, 4.709, 22.544], [7.564, 9.377, 12.594], [3.429, 8.547, 23.023], [1.678, 2.183, 22.734], [5.178, 7.434, 22.741], [1.675, 9.958, 22.539], [4.795, 0.326, 20.596], [7.384, 7.264, 18.98], [-0.075, 9.917, 24.492], [-0.072, 7.109, 24.552], [6.16, 9.995, 16.245], [2.824, 1.414, 19.222], [-0.072, 8.546, 23.022], [3.009, 0.462, 16.375], [6.928, 3.303, 23.029], [0.011, 7.595, 19.432], [6.929, 7.111, 24.554], [3.428, 3.298, 23.026], [0.137, 3.478, 20.797], [8.457, 10.016, 20.441], [-0.071, 1.858, 24.551], [8.676, 5.963, 24.129], [5.18, 2.185, 22.74], [3.918, 5.976, 20.449], [9.494, 7.587, 16.254], [5.179, 5.962, 24.13], [8.678, 2.186, 22.738], [-0.074, 4.667, 24.497], [0.88, 10.054, 17.332], [3.715, 7.565, 19.107], [1.544, 4.152, 18.801], [1.678, 7.432, 22.736], [9.725, 0.951, 19.623], [6.927, 8.552, 23.026], [5.666, 2.272, 16.489], [2.228, 9.699, 16.724], [7.132, 2.722, 16.238], [7.469, 10.32, 18.373], [0.448, 2.387, 13.687], [5.362, 4.892, 15.196], [3.606, 4.279, 14.026], [9.133, 9.626, 15.878], [1.082, 3.452, 14.579], [6.132, 9.908, 17.733], [9.257, 8.906, 18.608], [1.976, 8.832, 15.459], [1.649, 1.626, 13.032], [4.088, 6.248, 17.689], [6.673, 0.543, 20.711], [3.983, 9.035, 20.551], [8.572, 4.017, 19.751], [0.434, 7.049, 17.51], [5.75, 8.487, 18.314], [9.417, 7.446, 12.769], [7.924, 0.455, 14.521], [1.197, 5.041, 16.431], [8.122, 1.614, 16.703], [3.371, 3.642, 16.52]]}, "notes_on_the_results": {"known_limit": "Where our DFT code holds a lanthanide's 4f shell in the core, it uses pslibrary's PAW files with an added f projector. That projector was set by agreement with VASP, so a repeat in VASP isn't wholly independent. "}, "run_times": ["melt and quench of 2 cells with the learned potential PET-MAD, 64 runs (168 atoms): 2,090 to 5,038 s each on 4 vCPUs (AMD EPYC, Intel Xeon).", "r²SCAN relaxation in our DFT code, 128 runs (168 atoms): 156 to 801 s each on 16 vCPUs (AMD EPYC, Intel Xeon).", "HSE06 single point in our DFT code, 4 runs (168 atoms): 459 to 855 s each on 16 vCPUs (AMD EPYC, Intel Xeon)."]}